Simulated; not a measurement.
{"property": "capture of carriers at a defect's level", "host": "orthorhombic Si₂N₂O", "formula": "Si2N2O", "space_group": "Cmc2_1", "defect": "O on a site of N", "symbol": "O_N", "level": "(+1/0)", "series": ["Capture at the levels of O_N in orthorhombic Si₂N₂O", "Capture at the (+1/0) level of O_N in orthorhombic Si₂N₂O, alone and with a neighbouring defect", "Capture at the (+1/0) level of defects on a site of N in orthorhombic Si₂N₂O", "Capture at the (+1/0) level of O on an anion's site, in several hosts"], "method": "Every value is calculated by DFT, and not measured, in our plane-wave PAW DFT code. Each is under its method's name: the screened hybrid HSE06; DD-r²SCAN, which is r²SCAN with a share of 1/ε∞ = 0.311 of unscreened exact exchange; the middle-range hybrid HISS; or plain r²SCAN, whose gap is too narrow. The cell has 160 sites, on r²SCAN's lattice, with one mean-value k-point and smooth cutoffs centred on 510 eV (HSE06 and HISS) and 540 eV (DD-r²SCAN and r²SCAN). Each charge's start came from a search of many sites, shapes and spins in r²SCAN and HSE06, on an earlier build. HSE06 relaxed those starts. To find two states that a downhill path joins, one charge's structure is then given the other charge and relaxed. Each method relaxed both states at those spins, and followed each along the line through the minima, with closed shells kept unpolarised. Lower electronic states were searched for at both minima's structures, and not at the other points. The points take a looser SCF tolerance than the default, which moved a test's energy by under 0.2 meV. Where the carrier leaves its orbital on the defect, the difference of the two curves is extended as a straight line. Levels have Kumagai and Oba's correction (Phys. Rev. B 89, 195205), and count from that method's own band edges. The ions beyond the cell are added, as a second vibration that a point charge displaces, to the relaxation energies, Huang–Rhys factors, light, barriers and cross-sections. Cross-sections follow Alkauskas, Yan and Van de Walle (Phys. Rev. B 90, 075202), on each method's anharmonic curves. All take HSE06's electron–phonon coupling with the bands within 26 meV of the edge, uncorrected for the cell's charge, and a point charge's Sommerfeld factor at HSE06's harmonic mean mass. That analysis is by our own code. There is no spin–orbit coupling, dispersion term, vibrational entropy or narrowing of the gap by vibrations.", "lab_check": {"result": "This kind missed most of the marks that were set before it was compared with measurements. Only its levels passed. The figures are HSE06's, mostly for Si, Ge and GaN, and no gate oxide or silicon nitride was checked.", "levels": "Passed in HSE06 and DD-r²SCAN, and missed in the other two. 55 of 57 were found, and missed by 0.13 eV on average (10% of the gap), and by up to 0.67. DD-r²SCAN's missed by 0.13, HISS's by 0.18 and r²SCAN's by 0.28. Differences within a host missed by 0.14 eV, which is 90% of their mean size, though those over 0.2 eV had the right sign in 93% of pairs. The only three in oxides (Ga₂O₃ and ZnO) were all about 0.4 eV too shallow (34 to 71% of their depth). HSE06's gaps of GaN and AlN are 8% too narrow, and the other hybrids' 5 to 16% too wide. Oxides' gaps may be further off.", "relaxation_energies": "Missed. 20 were too large by 0.17 eV on average (53% of the measured mean), as an offset and not a factor, and the other hybrids' were larger still. In GaN about 0.07 eV of that comes from how the measured ones are defined. Changes within a host were good to 28%, and those over 0.1 eV had the right sign in 96% of pairs. Ten phonon energies were 37% too low, largely as they leave out the ions beyond the cell.", "light": "Missed. All 16 energies were too low, by 0.45 eV on average (17%; DD-r²SCAN's missed by 12% and HISS's by 11%) and by up to 1.3 in ZnO, though changes over 0.2 eV within a host all had the right sign. Ten widths in GaN were within 11% on average, but their order was unreliable.", "cross_sections": "Missed badly. 30 of 44 got a value. The 16 that release under three times their relaxation energy were off by a median factor of 10, and by up to 10⁵. The other 14 were off by a median factor of about 6,000, and by up to 10¹⁰ or more, nearly all too low, as were all 7 at attractive centres.", "barriers": "Missed. The cross-sections' own had a value for only 11, which missed by 0.02 eV on average, or as much as their size. Of the 16 classical barriers on the curves, 8 were under 0.1 eV, and the rest were 0.12 to 2.3 eV. So a high barrier or a small cross-section here doesn't show that the real capture is slow."}, "known_error": "A random sample, of 69 levels of 25 defects, was repeated in HSE06 in a cell about twice as large, at one k-point. In gaps over 2 eV the levels moved by 0.3% of the gap on average, the relaxation energies by 1.5% of their mean and the barriers by 5% of theirs. In narrower gaps those were 1.3%, 7% and 27%, the last mostly in a few cases. Cross-sections typically moved under twofold, but at worst by over 10⁵ (in Ge). By the later, fuller set of those repeats, about one in nine distances between the minima, and one in seven Huang–Rhys factors, moved by 10% or more. Searching 26 crossings in all coordinates changed their barriers by about 20% of their mean, and lowered 5 by over 0.1 eV. In a small cell, VASP's HSE06 repeated 172 sums of the two relaxation energies to 0.3% of their mean in the wider gaps, and to 0.5% in the narrower. In one more it ended in another electronic state, and was 55% higher. A barrier that rests on an extended curve is rough. Searching 61 defects again, with three times the random moves, found a lower state at 7 of their 183 stable charges (4%).", "definitions": "Q is the mass-weighted distance along the straight line from the higher charge's minimum (x = 0) to the lower's (x = 1). A charge's relaxation energy is its energy at the other's structure above its own minimum. Its phonon energy is from the cell's curvature along Q about that minimum, and its Huang–Rhys factor counts the phonons in its relaxation. A barrier on the curves is the least classical energy at which the two states meet, with the carrier at its band's edge. Tunnelling or a crossing off the line can make a real activation energy far lower, and a repulsive centre's field adds to it. Marcus's is (released − λ)²/4λ, for the mean relaxation energy λ, where the two are within twofold. A capture is inverted if it releases more than the final charge's relaxation energy. Light's energies are vertical ones, between the level and that band's edge. They're given where they lie in the gap and both charges keep the carrier on the defect, and don't show that it glows. A width is at half height, for a Gaussian. It takes one vibration along the line for all those in the cell, and so is narrower than they would give wherever soft and stiff ones both take part. A cross-section is for direct capture by many phonons alone, into one final structure, and is the coefficient over √(3kT/m), with the density-of-states mass. It leaves out capture through excited or hydrogen-like states, other vibrations, Auger capture and light, so a real one can be far larger. The carrier is taken to be in its band, though many oxides trap holes by themselves. A host's atom between the sites, with an empty site beside it, has sometimes just swung aside by about 1 Å, with its bonds whole. A small v is a vacancy.", "notes_with_values_in_HSE06_unless_they_name_another_method": ["Some of these results are doubtful; see the notes after them."], "band_gap_eV": {"HSE06": 6.6, "DD-r²SCAN": 8.05, "HISS": 7.43, "r²SCAN": 5.63}, "level_above_valence_band_eV": {"HSE06": 4.66, "DD-r²SCAN": 5.46, "HISS": 5.23, "r²SCAN": 3.92}, "distance_between_the_minima_u½Å": {"HSE06": 5.35, "DD-r²SCAN": 5.31, "HISS": 5.29, "r²SCAN": 5.32}, "longest_move_of_an_atom_Å": {"HSE06": 0.92, "DD-r²SCAN": 0.91, "HISS": 0.91, "r²SCAN": 0.91}, "part_of_each_relaxation_energy_from_ions_beyond_the_cell_eV": 0.24, "states": [{"charge": 1, "net_spin_μB": 0, "structure_in_HSE06": "One O lies on a 3-fold site of N, with 3 Si at 1.77 to 1.80 Å.", "relaxation_energy_eV": {"HSE06": 3.0, "DD-r²SCAN": 3.09, "HISS": 3.15, "r²SCAN": 2.91}, "phonon_energy_meV": {"HSE06": 59, "DD-r²SCAN": 60, "HISS": 60, "r²SCAN": 59}, "Huang_Rhys_factor": {"HSE06": 48.0, "DD-r²SCAN": 49.0, "HISS": 50.0, "r²SCAN": 47.0}}, {"charge": 0, "net_spin_μB": 1, "structure_in_HSE06": "One O lies on a 3-fold site of N, with 2 Si at 1.63 Å.", "relaxation_is_a_rough_one_from_an_extended_curve_in": "HSE06, DD-r²SCAN, HISS and r²SCAN", "relaxation_energy_eV": {"HSE06": 3.31, "DD-r²SCAN": 3.31, "HISS": 3.28, "r²SCAN": 3.16}, "phonon_energy_meV": {"HSE06": 45, "DD-r²SCAN": 46, "HISS": 46, "r²SCAN": 45}, "Huang_Rhys_factor": {"HSE06": 70.0, "DD-r²SCAN": 68.0, "HISS": 68.0, "r²SCAN": 66.0}}], "electron_capture": {"reaction": "O_N(+1) + e⁻ → O_N(0)", "centre": "attractive", "energy_released_eV": {"HSE06": 1.94, "DD-r²SCAN": 2.59, "HISS": 2.2, "r²SCAN": 1.71}, "barrier_rests_on_an_extended_curve_in": "HSE06, DD-r²SCAN, HISS and r²SCAN", "Marcus's_barrier_eV": {"HSE06": 0.12, "DD-r²SCAN": 0.03, "HISS": 0.08, "r²SCAN": 0.15}, "absorbed_light_that_frees_the_carrier_eV": {"HSE06": 4.93, "DD-r²SCAN": 5.68, "HISS": 5.34, "r²SCAN": 4.62}, "doubts_on_the_cross_section": "An attractive centre often captures much faster through its hydrogen-like states.", "direct_multiphonon_cross_section_at_300_K_cm²": {"HSE06": 8.1e-18, "DD-r²SCAN": 3.5e-14, "HISS": 2.4e-16, "r²SCAN": 7.8e-19}, "its_range_among_the_hybrids_in_decades": 3.6, "in_HSE06": {"coupling_eV_per_u½Å": 0.041, "coupling_taken_at": "O_N(0)", "Sommerfeld_factor_at_300_K": 18.0, "coefficient_at_300_K_cm³_per_s": 1.4e-10, "cross_section_cm²": {"150 K": 2.7e-20, "450 K": 1.4e-16}, "its_activation_energy_near_300_K_eV": 0.2}}, "hole_capture": {"reaction": "O_N(0) + h⁺ → O_N(+1)", "centre": "neutral", "energy_released_eV": {"HSE06": 4.66, "DD-r²SCAN": 5.46, "HISS": 5.23, "r²SCAN": 3.92}, "Marcus's_barrier_eV": {"HSE06": 0.18, "DD-r²SCAN": 0.4, "HISS": 0.32, "r²SCAN": 0.06}, "emitted_light_eV": {"HSE06": 1.66, "DD-r²SCAN": 2.37, "HISS": 2.09, "r²SCAN": 1.01}, "its_width_at_0_K_eV": {"HSE06": 0.62, "DD-r²SCAN": 0.64, "HISS": 0.65, "r²SCAN": 0.6}, "doubts_on_the_cross_section": "In r²SCAN the curves cross close to the minimum at which the coupling was taken, where a coupling that is linear in the move vanishes, so the cross-section may be off tenfold or more, mostly by being too small.", "direct_multiphonon_cross_section_at_300_K_cm²": {"HSE06": 8.4e-22, "DD-r²SCAN": "under 1e-24", "HISS": 9.1e-24, "r²SCAN": 5.1e-19}, "in_HSE06": {"coupling_eV_per_u½Å": 0.012, "coupling_taken_at": "O_N(0)", "Sommerfeld_factor_at_300_K": 1.0, "coefficient_at_300_K_cm³_per_s": 6.5e-15, "cross_section_cm²": {"150 K": 4e-22, "450 K": 2.6e-21}, "its_activation_energy_near_300_K_eV": 0.05}}, "agreement_between_methods": {"the_level_lies": {"in the gap's upper half": "HSE06, DD-r²SCAN, HISS and r²SCAN"}, "the_lower_barrier_on_the_curves_is": {"the electron's": "HSE06, DD-r²SCAN and HISS", "the hole's": "r²SCAN"}, "the_electron's_capture_is": {"not inverted": "HSE06, DD-r²SCAN, HISS and r²SCAN"}, "the_hole's_capture_is": {"inverted": "HSE06, DD-r²SCAN, HISS and r²SCAN"}, "range_of_λ_among_the_hybrids_as_percent_of_its_mean": 2}, "atoms_in_HSE06": {"orbital_that_takes_the_carrier": "By Löwdin's projections at x = 0.5 and one k-point, which can make like atoms differ, it has 61% on Si3 (mostly p), 7% on O2 (mostly p), 6% on N2 (mostly p) and 6% on N1 (mostly p), and 3% on the half of the atoms that is furthest from the defect.", "bonds_and_near_distances_that_change_most_Å_from_+1_to_0": ["Si3–O1 1.796 → 2.899", "Si2–O1 1.781 → 1.631", "Si1–O1 1.769 → 1.630", "Si3–N1 1.691 → 1.752", "Si3–N2 1.692 → 1.750", "Si1–N3 1.695 → 1.724"], "columns": "atom | place at x = 0, in Å from the defect's middle | move to x = 1, in Å | moments at x = 0 and 1, in μB | Bader charges likewise", "nearest_atoms": ["O1 | 0.00 0.00 0.00 | 0.04 -0.18 0.08 | 0.00 0.00 | -1.71 -1.68", "Si1 | -0.43 -0.16 1.71 | 0.01 -0.03 -0.06 | 0.00 0.00 | 3.25 3.27", "Si2 | 0.91 -1.30 -0.80 | -0.02 0.01 0.06 | 0.00 0.00 | 3.25 3.27", "Si3 | -0.43 1.55 -0.80 | -0.42 0.75 -0.33 | 0.00 0.56 | 3.25 2.46", "O2 | -1.99 1.69 -0.49 | -0.06 -0.18 0.12 | 0.00 0.09 | -1.69 -1.70", "N1 | -0.03 1.33 -2.42 | -0.09 0.12 -0.05 | 0.00 0.06 | -2.39 -2.38", "N2 | 0.50 2.72 -0.01 | -0.07 0.09 -0.04 | 0.00 0.06 | -2.39 -2.39", "N3 | 0.51 -1.39 2.40 | -0.02 -0.04 0.03 | 0.00 0.00 | -2.39 -2.39", "Si4 | 0.88 2.60 1.67 | -0.06 -0.02 -0.07 | 0.00 0.01 | 3.24 3.24", "N4 | 0.48 4.08 -2.44 | 0.09 0.05 -0.03 | 0.00 0.05 | -2.39 -2.38"]}, "curves_in_HSE06": {"columns": "x | Q in u½Å | the cell's energy in eV above its own minimum, of O_N(+1) | of O_N(0). Brackets mark a point that the curve leaves out, as one charge's electrons are changing their state there or before it, and a dash one that wasn't obtained.", "points": ["-0.35 | -1.89 | 2.670 | (4.060)", "-0.28 | -1.51 | 1.456 | (2.948)", "-0.20 | -1.08 | 0.637 | (2.223)", "-0.14 | -0.73 | 0.252 | (1.901)", "0.00 | 0.00 | 0.000 | (1.731)", "0.12 | 0.67 | 0.134 | (1.897)", "0.25 | 1.34 | 0.430 | (1.980)", "0.38 | 2.01 | 0.779 | 1.663", "0.62 | 3.35 | 1.457 | 0.804", "0.75 | 4.02 | 1.807 | 0.398", "0.88 | 4.68 | 2.223 | 0.108", "1.00 | 5.35 | 2.756 | 0.000", "1.14 | 6.13 | 3.559 | 0.159", "1.28 | 6.85 | 4.503 | 0.601", "1.43 | 7.65 | 5.717 | 1.384", "1.59 | 8.53 | 7.232 | 2.566"]}, "host_crystal": {"primitive_cell_Å": ["0.0000 0.0000 4.8559", "4.4423 2.7505 0.0000", "-4.4423 2.7505 0.0000"], "supercell_matrix": [[-2, 2, 1], [-2, -2, -1], [0, -2, 1]], "nearest_image_Å": 13.5, "means_over_directions_in_r²SCAN": {"optical_permittivity": 3.21, "static_permittivity": 5.98, "mean_longitudinal_optical_phonon_meV": 130}, "masses_of_one_band_and_valley_in_HSE06": {"electron": {"density_of_states": 0.46, "harmonic_mean": 0.46}, "hole": {"density_of_states": 2.3, "harmonic_mean": 2.3}}}, "notes_on_the_results": {"notes_with_values_in_HSE06_unless_they_name_another_method": ["O_N(0) is never the lowest charge (a negative U), by at least 0.12 eV: +1 and -1 are equal at 4.54 eV from the valence band's edge.", "In HSE06, DD-r²SCAN, HISS and r²SCAN an atom moves by over 0.6 Å, so one straight vibration describes the change only roughly."]}, "run_times": ["HSE06 relaxation and search for lower electronic states in our DFT code, 3 runs (160 atoms): 16 to 19 s each on one H100.", "HSE06 in our DFT code: both charges' relaxations, the points of both curves, and the searches for lower electronic states (160 atoms): 157 s on one H100.", "HSE06 relaxation of the perfect supercell, and band edges in the primitive cell, in our DFT code (160 atoms): 15 s on one H200.", "HSE06 electron–phonon couplings with the band edges in our DFT code (160 atoms): 79 s on one H100.", "DD-r²SCAN in our DFT code: both charges' relaxations, the points of both curves, and the searches for lower electronic states (160 atoms): 240 s on one H100.", "DD-r²SCAN relaxation of the perfect supercell, and band edges in the primitive cell, in our DFT code (160 atoms): 26 s on one H200.", "HISS in our DFT code: both charges' relaxations, the points of both curves, and the searches for lower electronic states (160 atoms): 221 s on one H100.", "HISS relaxation of the perfect supercell, and band edges in the primitive cell, in our DFT code (160 atoms): 36 s on one H200.", "r²SCAN in our DFT code: both charges' relaxations, the points of both curves, and the searches for lower electronic states (160 atoms): 778 s on 32 vCPUs (AMD EPYC 9755).", "r²SCAN relaxation of the perfect supercell, and band edges in the primitive cell, in our DFT code (160 atoms): 18 s on 32 vCPUs (AMD EPYC)."]}